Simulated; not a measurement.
{"formula": "YSc2Te", "space_group": "Cmcm", "property": "electric field gradients and quadrupole couplings", "method": {"name": "r²SCAN+rVV10", "program": "dft", "known_error": "In our tests on 74 crystals, none a known magnet or with a U, 83 quadrupole couplings lay typically 10% from the measured ones, but small ones can be far off, and in four salts with nearly degenerate d orbitals Fe's Mössbauer splittings were mostly 1.6 to 3 times too large."}, "notes": ["The gradients are for atoms at rest. Vzz is the tensor's principal value of largest size. A coupling is the size of eQVzz/h, for the isotope's tabulated quadrupole moment Q (Stone, IAEA, INDC(NDS)-0833, 2021).", "Spin–orbit coupling is left out, which can move the gradients at and beside Te. In our tests it moved some heavy elements' by next to nothing, and Bi's in Bi₂Se₃ by over half.", "The gradients are those of the magnetic state, whose order, uneven filling of the orbitals or slight distortion can give a site a gradient or an asymmetry that the structure's symmetry forbids. Where it makes a site's atoms differ, the largest is given. An NQR line leaves out the hyperfine field of that order, which would split it."], "caution": "Some of these results are doubtful; see the notes after them.", "values": {"sites": {"Y": {"Vzz_1e21_V_per_m2": 5.81, "asymmetry": 0.65}, "Sc": {"Vzz_1e21_V_per_m2": -1.24, "asymmetry": 0.62, "Vzz_axis": "at 72° to its shortest bond (to Te)", "isotope": "45Sc", "quadrupole_coupling_size_MHz": 6.59, "highest_NQR_line_MHz": 1.36}, "Te": {"Vzz_1e21_V_per_m2": -7.81, "asymmetry": 0.22}}}, "structure": {"cell": {"a": 3.897, "b": 11.48, "c": 9.067}, "sites": [["Y", "4c", 0, 0.0524, 0.25], ["Sc", "8f", 0, 0.3621, 0.0386], ["Te", "4c", 0, 0.7668, 0.25]], "relaxed_in": "r²SCAN+rVV10", "starting_structure": "a calculated one from the Alexandria database"}, "ground_state": {"method": "r²SCAN+rVV10", "program": "dft", "energy_above_hull_meV_per_atom": 39, "magnetic_order": "ferromagnetic", "kind_of_order_is_decided_in_this_method": false}, "notes_on_the_results": {"notes": ["At Y and Te, a coarser mesh of k-points may change the gradient by up to a quarter, or by 0.04 × 10²¹ V/m² where it is small.", "The remaining notes are on the crystal's structure and ground state.", "The magnetic order is undecided, since the lowest states are too close to rank with confidence. DFT often gives a metal weak moments that the real one lacks, so this one's may not be real."]}, "run_times": {"this_property": ["r²SCAN+rVV10 single point with electric field gradients, 2 runs (8 atoms, spin-polarised): 53 s (960 k-points) and 1.7 min (2,100 k-points) on 16 vCPUs (AMD EPYC)."]}}